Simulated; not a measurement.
{"formula": "Sn2TeS3", "space_group": "C2/m", "property": "point defect", "of": {"defect": "interstitial H"}, "method": {"name": "r²SCAN+rVV10 supercell at one k-point, searched from several starting structures in PBEsol, corrected for its size, and set against HSE06's band edges", "program": "VASP 6.6.1, with our DFT code for the band edges and the permittivity, and pydefect 0.10.1 for the correction", "known_error": "Hydrogen's levels were 0.07 eV from measured ones on average in eight semiconductors; formation energies were 0.5 eV off for Schottky and Frenkel pairs, nearly all in halides, and a like calculation of neutral oxygen vacancies was 0.8 eV off."}, "notes": ["Charges from +1 to −1 were calculated, in a supercell of 48 atoms whose images lie 11.8 Å apart. There, at one mean-value k-point, away from Γ, VASP relaxed twelve defect structures with PBEsol, and then, with r²SCAN+rVV10, the best at each charge that the defect held. A relaxation stops, often at its first step in the second functional, once it is predicted to gain under 4 meV more in the first or 8 meV in the second, and that gain is counted. One that runs out of steps may have up to 50 meV left. The size correction (after Kumagai and Oba) uses a static permittivity of 8 to 20 by axis.", "H₂ is taken as no richer than at 1000 K and 1 bar, and all else is at 0 K. Steam and hydrogen's other gaseous compounds are counted only as solids at 0 K, so in a crystal that hydrogen reduces easily the true formation energy is higher.", "Only its likeliest places were calculated, so a lower one may have been missed. Only the nearest neighbours are listed, so longer bonds may be left out.", "The remaining notes are on the crystal's structure and ground state.", "Without spin–orbit coupling, a narrow gap in r²SCAN+rVV10 of a compound of Sb, Te, Hg or Tl can be too wide as well as too narrow."], "caution": "The crystal's structure or ground state is in some doubt; see the notes after the results.", "values": {"host_band_gap_eV": 1.06, "stable_charges": [1, 0], "transition_levels": [{"charges": "+1/0", "above_valence_band_eV": 1.03, "below_conduction_band_eV": 0.03, "kind": "shallow donor"}], "formation_energy_with_fermi_level_at_valence_band_top_eV": {"+1": 0.21, "0": 1.24, "-1": 2.8}, "formation_energy_with_fermi_level_in_mid_gap_eV": 0.74, "growth_for_these_energies": {"favours_the_defect": "most", "chemical_potentials_from_elements_at_0_K_eV": {"H": -0.71}, "in_equilibrium_with": ["H₂ gas at 1000 K and 1 bar"]}}, "structure": {"cell": {"a": 12.514, "b": 7.539, "c": 9.026, "beta": 133.59}, "sites": [["Sn", "4g", 0, 0.2456, 0], ["Sn", "4i", 0.2509, 0, 0.4963], ["Te", "4i", 0.4339, 0, 0.1658], ["S", "4i", 0.0287, 0, 0.8306], ["S", "8j", 0.2196, 0.2469, 0.6673]], "relaxed_in": "r²SCAN+rVV10", "starting_structure": "a calculated one from the Open Quantum Materials Database"}, "ground_state": {"method": "r²SCAN+rVV10", "program": "our DFT code", "energy_above_hull_meV_per_atom": 40, "magnetic_order": "none"}, "notes_on_the_results": {"notes": ["Aligned by the mean electrostatic potential, HSE06's valence-band top lies 0.23 eV below r²SCAN+rVV10's, and its conduction-band bottom 0.15 eV above r²SCAN+rVV10's, whose gap is 0.67 eV with the supercell's settings. These values leave out spin–orbit coupling, which hardly changes the ground state's gap. Unless it is said below, a deep level stays put while those edges move, so its depth changes by that edge's shift.", "The level (+1/0) is shallow: no deeper state of its electron was found by a search that began in PBEsol, and a hydrogen-like model with a calculated band mass of 0.44 free-electron masses binds it by roughly 0.028 eV. No negative state was found to be stable in the gap (though the crossing (+1/−1) lies only 0.24 eV inside the conduction band).", "At a charge of +1, it has 1 S at 1.37 Å.", "At a charge of −1 it or the atoms near it can rearrange, but the best such structure that was found misses being stable by 0.50 eV where it comes nearest: it has 1 Te at 1.74 Å.", "The remaining notes are on the crystal's structure and ground state.", "The crystal's relaxation moved far from the starting structure.", "The crystal's relaxation began in space group P-1 with 12 atoms in the primitive cell, and ended within 0.03 Å of the higher symmetry of space group C2/m."]}, "run_times": {"this_property": ["Our DFT code, r²SCAN single point (12 atoms, 36 k-points): 10 s on 4 vCPUs (AMD EPYC).", "Our DFT code, r²SCAN single point (12 atoms, 5×5×5 k-mesh): 8 s on 16 vCPUs (AMD EPYC).", "Our DFT code, r²SCAN single point with band energies, 2 runs (12 atoms, 80 k-points): 12 s (bands at 53 k-points) and 18 s (bands at 247 k-points) on 16 vCPUs (AMD EPYC).", "Our DFT code, r²SCAN single point with band energies (12 atoms, 4×4×4 k-mesh, bands at 4 k-points): 14 s on 4 vCPUs (AMD EPYC).", "Our DFT code, HSE06 single point with band energies (12 atoms, 4×4×4 k-mesh, bands at 4 k-points): 2.6 min on 32 vCPUs (Intel Xeon).", "Our DFT code, r²SCAN DFPT Γ-point phonons, permittivity and Born charges with their ground state (12 atoms, 80 k-points, further k-points of its own for the field's response): 73 s on 16 vCPUs (AMD EPYC).", "pydefect, finite-size charge corrections, 12 runs: 2 s each on 4 vCPUs (Intel Xeon), summing to 24 s.", "Its runs, timed or not, include those on the perfect crystal, and any on an element, but not those behind its hull of competing phases."]}}